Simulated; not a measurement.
{"formula": "FeCo3", "space_group": "Pm-3m", "property": "magnetic ground state among collinear orders", "method": {"name": "r²SCAN", "program": "dft", "known_error": "On metals of V to Ni other than oxides and halides in our tests, it told rightly whether a magnet has a net moment or is an antiferromagnet in 82 of 96, made strong magnets' net moments 14% too large on average, and gave moments to 13 of 22 that have no magnetic order. Its competing phases and elements may have used any of our builds. Put on one zero, their energies agreed within 0.13 meV per atom in nine of ten, but about one magnetic run in fifty ended in another state."}, "notes": ["The moments are spins alone, and a site's is that within a sphere whose radius is about 0.4 of its atom's shortest bond.", "Moments that are too large can reverse the polarisation's sign, as they do in iron.", "r²SCAN puts the magnetic metals Cr, Fe and Co too low in energy beside many of their compounds, so one that has been made can seem unstable, most of all where that element is among its competing phases.", "In our tests r²SCAN made most magnetic metals' net moments too large, a few by over half. A weak moment can be several times too large, and even a large one may not be real."], "caution": "Some of these results are doubtful; see the notes after them.", "values": {"magnetic_order": "ferromagnetic", "kind_of_order_is_decided_in_this_method": true, "net_moment_μB_per_formula_unit": 8.16, "magnetisation_T": 2.15, "site_moments_μB": {"Fe": 2.92, "Co": 1.9}, "spin_polarisation_at_fermi_level_percent": -54, "list_of_orders": [{"order": "parallel spins", "energy_meV_per_magnetic_atom": 0}, {"order": "spins opposed in 1/3 of the Co–Fe pairs at 2.50 Å, 2/3 of the Co–Co pairs at 2.50 Å and none of the Fe–Fe pairs at 3.54 Å", "energy_meV_per_magnetic_atom": 191}, {"order": "spins opposed in 1/4 of the Co–Fe pairs at 2.50 Å, 1/4 of the Co–Co pairs at 2.50 Å and half of the Fe–Fe pairs at 3.54 Å", "energy_meV_per_magnetic_atom": 211}, {"order": "Co opposed to Fe (spins opposed in all of the Co–Fe pairs at 2.50 Å, none of the Co–Co pairs at 2.50 Å and none of the Fe–Fe pairs at 3.54 Å) (1.8 μB on Fe)", "energy_meV_per_magnetic_atom": 350}]}, "structure": {"cell": {"a": 3.536}, "sites": [["Fe", "1a", 0, 0, 0], ["Co", "3c", 0, 0.5, 0.5]], "relaxed_in": "r²SCAN", "starting_structure": "a calculated one from the Materials Project"}, "ground_state": {"method": "r²SCAN", "program": "dft", "energy_above_hull_meV_per_atom": 97}, "notes_on_the_results": {"notes": ["By their coarse meshes of k-points, the list's energies can be several meV off.", "The polarisation is averaged over about 0.1 eV, and is negative since it favours the minority spin.", "This is the lowest state found from 11 collinear starts. The list's distances and energies, per Fe or Co atom, are from rougher runs with fewer k-points, on the structure relaxed from parallel spins. The list leaves out further states, from +214 up."]}}